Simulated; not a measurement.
{"formula": "MgV2O4", "space_group": "I4_1/a", "property": "band gap and magnetic moments under pressure", "method": {"name": "r²SCAN+U (U = 1 eV on V), from cells of slightly less and more volume with the shape and atoms relaxed, at 0 K", "program": "dft", "known_error": "In our tests of r²SCAN on nine mostly stiff crystals without moments, the gap's dE/d ln V was on average 1.0 eV from the measured one and its dE/dP 7 meV per GPa, though a soft crystal's error per GPa can be many times that, and those tests say nothing of a magnet's slopes."}, "notes": ["The remaining notes are on the crystal's structure and ground state.", "In our tests on oxides, the gap in r²SCAN with a U missed measured ones by 0.5 eV on average, and was about as often too wide as too narrow.", "r²SCAN+U can choose the wrong magnetic order, or give one to a crystal that really has none.", "With a U, an order of the d orbitals can distort a crystal far more than it really does."], "structure": {"origin_choice": 2, "cell": {"a": 5.991, "c": 8.342}, "sites": [["Mg", "4a", 0, 0.25, 0.125], ["V", "8d", 0, 0, 0.5], ["O", "16f", 0.0083, 0.0189, 0.7396]], "relaxed_in": "r²SCAN+U (U = 1 eV on V)", "starting_structure": "a measured one from the Crystallography Open Database"}, "values": {"gap_slope_with_pressure_meV_per_GPa": -7.4, "gap_slope_with_log_volume_eV": 1.31, "least_direct_gap_slope_with_log_volume_eV": 1.74, "log_moment_slope_with_log_volume": 0.25, "hydrostatic_bulk_modulus_GPa": 177}, "ground_state": {"method": "r²SCAN+U", "program": "dft", "energy_above_hull_meV_per_atom": 0, "band_gap_eV": 1.42, "magnetic_order": "antiferromagnetic"}, "notes_on_the_results": {"notes": ["With 2% less and more volume (steps of 0.02 in ln V), and the shape and atoms relaxed, in the same magnetic order, the pressure changes by +3.68 and −3.39 GPa, which is a bulk modulus of 177 GPa. Each 1% of volume changes a by 0.34% and c by 0.31%.", "The r²SCAN+U gap changes by −26 meV when squeezed and by +26 meV when stretched, so dE/d ln V is 1.31 eV and dE/dP is −7.4 meV per GPa.", "The least direct gap changes by −36 meV when squeezed and by +34 meV when stretched, so its dE/d ln V is 1.74 eV and its dE/dP is −9.8 meV per GPa.", "The integral of the spin density's size, which is 0.57 μB per atom, changes by −0.50% when squeezed and by +0.49% when stretched, so d ln m/d ln V is 0.25.", "The remaining notes are on the crystal's structure and ground state.", "The crystal's relaxation began in space group Fd-3m with 14 atoms in the primitive cell, and didn't keep that symmetry."]}, "run_times": {"this_property": ["r²SCAN+U relaxation in a fixed cell, 5 runs (28 atoms, 150 k-points, spin-polarised): from 63 s (1 step) to 3.8 min (4 steps) on 16 vCPUs (AMD EPYC), summing to 12 min.", "r²SCAN+U single point with band energies, 3 runs (28 atoms, 150 k-points, bands at 18 k-points, spin-polarised): 54 to 64 s each on 16 vCPUs (AMD EPYC), summing to 3.0 min.", "Together these used 3.9 vCPU-hours."]}}